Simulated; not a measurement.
{"formula": "KCu2TcCl8", "space_group": "P-1", "property": "Bader charges", "method": {"name": "r²SCAN+U+rVV10 (U = 3 eV on Cu), with Bader's analysis of the density", "program": "our DFT code", "known_error": "In our tests on over 100 crystals, our DFT code's and VASP's mean charges of an element differed by 0.01 e in the median, and by about 0.3 e at most, in perchlorates, where our DFT code's match a calculation with all the electrons."}, "notes": ["Sites are numbered by element in the order of the structure's list, and are given only where an element's atoms differ by 0.05 e or more.", "A Bader charge is not an oxidation state: in a salt it's usually smaller, and in an alloy it also counts how the atoms share the space.", "Our own script averages the atoms' charges, and gives any maximum of the density on a bond between two like atoms of a non-metal or metalloid to those atoms.", "The remaining notes are on the crystal's structure and ground state.", "r²SCAN+U+rVV10 can choose the wrong magnetic order, or give one to a crystal that really has none."], "caution": "The crystal's structure or ground state is in some doubt; see the notes after the results.", "values": {"mean_charges_e": {"K": 0.88, "Cu": 0.83, "Tc": 1.71, "Cl": -0.53}, "charges_of_unlike_sites_e": {"Cl1": -0.56, "Cl2": -0.52, "Cl3": -0.48, "Cl4": -0.56}, "mean_basin_volumes_Å3": {"K": 22.0, "Cu": 13.3, "Tc": 12.4, "Cl": 28.6}}, "structure": {"cell": {"a": 5.985, "b": 6.431, "c": 8.12, "alpha": 72.26, "beta": 81.04, "gamma": 83.64}, "sites": [["K", "1a", 0, 0, 0], ["Cu", "2i", 0.4898, 0.5144, 0.8114], ["Tc", "1g", 0, 0.5, 0.5], ["Cl", "2i", 0.0879, 0.513, 0.7739], ["Cl", "2i", 0.1628, 0.8314, 0.3614], ["Cl", "2i", 0.352, 0.3013, 0.4575], ["Cl", "2i", 0.5027, 0.7726, 0.9527]], "relaxed_in": "r²SCAN+U+rVV10 (U = 3 eV on Cu)", "starting_structure": "a calculated one from the Alexandria database"}, "ground_state": {"method": "r²SCAN+U+rVV10", "program": "our DFT code", "energy_above_hull_meV_per_atom": 49, "magnetic_order": "antiferromagnetic"}, "notes_on_the_results": {"notes": ["The remaining notes are on the crystal's structure and ground state.", "The crystal has moments on Tc, which has no U, and in our tests on such compounds the gap in r²SCAN+U+rVV10 was typically a third of HSE06's."]}, "run_times": {"this_property": ["Our DFT code, r²SCAN+U+rVV10 single point with Bader charges (24 atoms, 180 k-points, spin-polarised): 2.4 min on 16 vCPUs (Intel Xeon)."]}}